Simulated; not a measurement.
{"formula": "NH4Sn(SO4)F", "space_group": "P2_1/c", "property": "electric field gradients and quadrupole couplings", "method": {"name": "r²SCAN+rVV10", "program": "dft", "known_error": "In our tests on 74 crystals, 83 quadrupole couplings of various elements lay typically 10% from the measured ones, and within 25% four times in five, though small ones can be far off."}, "notes": ["The gradients are for atoms at rest. Vzz is the tensor's principal value of largest size. A coupling is the size of eQVzz/h, for the isotope's tabulated quadrupole moment Q (Stone, IAEA, INDC(NDS)-0833, 2021). A site's number counts its element's sites in the structure's order.", "Spin–orbit coupling is left out, which can move the gradients at and beside Sn. In our tests it moved some heavy elements' by next to nothing, and Bi's in Bi₂Se₃ by over half.", "Our tests had no ²H, and no ¹⁴N in a molecule. Where water or a CH₃, NH₃ or NH₄ group turns, a measured coupling is an average, and can be far smaller.", "The remaining notes are on the crystal's structure and ground state.", "The gap in r²SCAN+rVV10 is typically 20 to 30% too narrow, by our tests."], "caution": "The crystal's structure or ground state is in some doubt; see the notes after the results.", "structure": {"cell": {"a": 4.79, "b": 13.935, "c": 8.107, "beta": 89.87}, "sites": [["N", "4e", 0.2354, 0.0518, 0.2399], ["H", "4e", 0.048, 0.0743, 0.2885], ["H", "4e", 0.2325, 0.06, 0.1138], ["H", "4e", 0.2641, -0.0198, 0.2645], ["H", "4e", 0.3979, 0.0902, 0.2901], ["Sn", "4e", 0.1823, 0.7388, 0.9757], ["S", "4e", 0.2793, 0.1443, 0.765], ["O", "4e", 0.1231, 0.1307, 0.6063], ["O", "4e", 0.2045, 0.2405, 0.8323], ["O", "4e", 0.2161, 0.0674, 0.8805], ["O", "4e", 0.4162, 0.6439, 0.7753], ["F", "4e", 0.2708, 0.6309, 0.1363]], "relaxed_in": "r²SCAN+rVV10", "starting_structure": "a measured one from the Crystallography Open Database"}, "values": {"sites": {"N": {"Vzz_1e21_V_per_m2": 0.27, "asymmetry": 0.71, "Vzz_axis": "towards a neighbouring H", "isotope": "14N", "quadrupole_coupling_size_MHz": 0.132, "highest_NQR_line_MHz": 0.123}, "H1": {"Vzz_1e21_V_per_m2": 2.87, "asymmetry": 0.0, "isotope": "2H", "quadrupole_coupling_size_MHz": 0.198, "highest_NQR_line_MHz": 0.149}, "H2": {"Vzz_1e21_V_per_m2": 2.88, "asymmetry": 0.01, "isotope": "2H", "quadrupole_coupling_size_MHz": 0.199, "highest_NQR_line_MHz": 0.15}, "H3": {"Vzz_1e21_V_per_m2": 2.93, "asymmetry": 0.0, "isotope": "2H", "quadrupole_coupling_size_MHz": 0.202, "highest_NQR_line_MHz": 0.152}, "H4": {"Vzz_1e21_V_per_m2": 2.82, "asymmetry": 0.01, "isotope": "2H", "quadrupole_coupling_size_MHz": 0.195, "highest_NQR_line_MHz": 0.147}, "Sn": {"Vzz_1e21_V_per_m2": -25.3, "asymmetry": 0.11}, "S": {"Vzz_1e21_V_per_m2": -2.23, "asymmetry": 0.44, "isotope": "33S", "quadrupole_coupling_size_MHz": 3.75, "highest_NQR_line_MHz": 1.93}, "O1": {"Vzz_1e21_V_per_m2": 13.7, "asymmetry": 0.34, "isotope": "17O", "quadrupole_coupling_size_MHz": 8.48, "highest_NQR_line_MHz": 2.49}, "O2": {"Vzz_1e21_V_per_m2": 13.1, "asymmetry": 0.11, "isotope": "17O", "quadrupole_coupling_size_MHz": 8.09, "highest_NQR_line_MHz": 2.42}, "O3": {"Vzz_1e21_V_per_m2": 12.9, "asymmetry": 0.04, "isotope": "17O", "quadrupole_coupling_size_MHz": 7.96, "highest_NQR_line_MHz": 2.39}, "O4": {"Vzz_1e21_V_per_m2": 13.4, "asymmetry": 0.12, "isotope": "17O", "quadrupole_coupling_size_MHz": 8.28, "highest_NQR_line_MHz": 2.48}, "F": {"Vzz_1e21_V_per_m2": 8.16, "asymmetry": 0.36}}}, "ground_state": {"method": "r²SCAN+rVV10", "program": "dft", "energy_above_hull_meV_per_atom": 45, "magnetic_order": "none"}, "notes_on_the_results": {"notes": ["By Löwdin's projections, N's p orbital along the axis of Vzz holds 1.41 electrons, and the two across it 1.41 each on average. These counts move charge from anions to cations, so they compare only between sites with like neighbours, and to about 0.03 electron. In our tests an imbalance of under 0.2 electron followed the gradient poorly.", "The remaining notes are on the crystal's structure and ground state.", "Learned potentials relaxed some other structures of this formula and put them higher, and DFT didn't calculate them, so one may still be lower."]}, "run_times": {"this_property": ["r²SCAN+rVV10 single point with electric field gradients (48 atoms, 72 k-points): 26 s on 16 vCPUs (AMD EPYC).", "r²SCAN+rVV10 single point (48 atoms, 72 k-points): 32 s on 16 vCPUs (AMD EPYC).", "Together these used 15 vCPU-minutes."]}}